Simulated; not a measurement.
{"formula": "ZnSiP2", "space_group": "I-42d", "property": "point defect", "of": {"defect": "Si on Zn's site"}, "method": {"name": "HSE06 supercell at one k-point, with the atoms held where r²SCAN left them after a search in PBEsol, and corrected for its size", "program": "VASP 6.6.1, with our DFT code for the band gap and the permittivities, and pydefect 0.10.1 for the correction", "known_error": "This sort of defect wasn't checked systematically, but donors' levels deeper than 0.1 eV were 0.3 eV from measured ones on average, and anion vacancies' 0.5 eV."}, "notes": ["Charges from +2 to −2 were calculated, in a supercell of 48 atoms whose images lie 10.0 Å apart. There, at one mean-value k-point, away from Γ, VASP relaxed 20 defect structures with PBEsol, and then, with r²SCAN, the best at each charge that the defect held. A relaxation stops, often at its first step in the second functional, once it is predicted to gain under 4 meV more in the first or 8 meV in the second, and that gain is counted. One that runs out of steps may have up to 50 meV left. The size correction (after Kumagai and Oba) uses a static permittivity of 11.2 to 11.3 by axis.", "Only the nearest neighbours are listed, so longer bonds may be left out.", "The remaining notes are on the crystal's structure and ground state.", "The gap in r²SCAN is typically 20 to 30% too narrow, by our tests."], "values": {"host_band_gap_eV": 1.99, "stable_charges": [2, 1, 0], "transition_levels": [{"charges": "+2/+1", "above_valence_band_eV": 1.36, "below_conduction_band_eV": 0.63}, {"charges": "+1/0", "above_valence_band_eV": 1.86, "below_conduction_band_eV": 0.13}]}, "structure": {"cell": {"a": 5.378, "c": 10.466}, "sites": [["Zn", "4a", 0, 0, 0], ["Si", "4b", 0, 0, 0.5], ["P", "8d", 0.2668, 0.25, 0.125]], "relaxed_in": "r²SCAN", "starting_structure": "a calculated one from the Open Quantum Materials Database"}, "ground_state": {"method": "r²SCAN", "program": "our DFT code", "energy_above_hull_meV_per_atom": 0, "magnetic_order": "none"}, "notes_on_the_results": {"notes": ["VASP then ran HSE06 on four of the defect's structures and on the perfect cell, with the atoms held. Those are the states that were stable in r²SCAN or might become so, and the hybrid hasn't tested any other charge. The valence-band top is the perfect cell's highest level, moved by r²SCAN's step from its k-point to the true top, and the gap of 2.0 eV is HSE06's by our DFT code.", "As the Fermi level rises through the gap, the defect's charge goes from +2 to +1, then 0. (+2/+1) lies 1.36 eV above the valence-band top and 0.63 eV below the conduction-band bottom. (+1/0) lies 1.86 eV above the valence-band top and 0.13 eV below the conduction-band bottom. No negative state was found to be stable in the gap (though the crossing (0/−1) lies only 0.18 eV inside the conduction band).", "Counting from the valence-band top, the study from r²SCAN's energies, in the same gap, has (+2/+1) at 1.30 eV; (+1/0) at 1.92 eV.", "At a charge of +2, it has 4 P at 2.30 Å, where Zn had 4 P at 2.36 Å. At a charge of +1, with one unpaired electron and 55% of the atoms' spin on one Si and two P, it has 4 P at 2.29 to 2.32 Å, where Zn had 4 P at 2.36 Å. At a charge of 0, it has 3 P at 2.26 to 2.30 Å, where Zn had 4 P at 2.36 Å (of which 1 P is now 3.44 Å away), and lies 1.2 Å off the site."]}, "run_times": {"this_property": ["Our DFT code, r²SCAN single point (8 atoms, 75 k-points): 4 s on 4 vCPUs (AMD EPYC).", "Our DFT code, HSE06 single point with band energies (8 atoms, 75 k-points, bands at 2 k-points): 25 s on 16 vCPUs (AMD EPYC).", "Our DFT code, r²SCAN single point with band energies (8 atoms, 147 k-points, bands at 4 k-points): 4 s on 4 vCPUs (AMD EPYC).", "Our DFT code, r²SCAN DFPT Γ-point phonons, permittivity and Born charges with their ground state (8 atoms, 5×5×5 k-mesh, further k-points of its own for the field's response): 18 s on 16 vCPUs (AMD EPYC).", "pydefect, finite-size charge corrections, 21 runs: 1 to 3 s each on 4 vCPUs (AMD EPYC), summing to 41 s.", "Its runs, timed or not, include those on the perfect crystal, and the semilocal search for the defect's structures."]}}